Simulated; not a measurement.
{"formula": "La5Y3S8", "space_group": "R-3m", "property": "plasma frequency and Fermi velocity", "method": {"name": "r²SCAN", "program": "The DFT code and BoltzTraP2 26.3.1", "known_error": "In our tests on 28 metals, its plasma frequencies missed the measured ones by 13% in the median and were mostly too high, most of all in the magnets Fe and FeSn, at 1.7 and 2.6 times the measured."}, "notes": ["BoltzTraP2 interpolated the bands from 9224 irreducible k-points. The sums over the Fermi surface are at 300 K, without spin–orbit coupling. The plasma frequency is Drude's, unscreened. All electrons are taken to have one mean free path λ, which isn't calculated. Correlations that make electrons heavier are left out."], "values": {"plasma_frequency_eV": 5.14, "rms_fermi_velocity_1e5_m_per_s": 6.64, "resistivity_times_mean_free_path_1e-16_ohm_m2": 13.4, "lowest_plasma_frequency_eV": 5.1, "highest_plasma_frequency_eV": 5.2, "resistivity_times_mean_free_path_along_best_axis_1e-16_ohm_m2": 12.8, "resistivity_times_mean_free_path_along_worst_axis_1e-16_ohm_m2": 13.6}, "structure": {"cell": {"a": 8.108, "c": 20.089}, "sites": [["La", "3a", 0, 0, 0], ["La", "3b", 0, 0, 0.5], ["La", "9d", 0.5, 0, 0.5], ["Y", "9e", 0.5, 0, 0], ["S", "6c", 0, 0, 0.2571], ["S", "18h", 0.1616, 0.8384, 0.5884]], "relaxed_in": "r²SCAN", "starting_structure": "a calculated one from the Alexandria database"}, "ground_state": {"method": "r²SCAN", "program": "dft", "energy_above_hull_meV_per_atom": 9, "magnetic_order": "none"}, "notes_on_the_results": {"notes": ["The plasma frequency is 5.10 eV in the ab plane and 5.20 along c, with a root mean square of 5.14. On their own k-mesh, these sums have 0.55 states per eV and atom at the Fermi level.", "The resistivity times λ is 13.6 × 10⁻¹⁶ Ω m² in the ab plane and 12.8 along c, with a harmonic mean of 13.4."]}, "run_times": {"this_property": ["r²SCAN single point with band energies, 21 runs (16 atoms, 5×5×5 k-mesh): from 12 s (bands at 32 k-points) to 2.0 min (bands at 1,318 k-points) on 16 vCPUs, summing to 20 min.", "BoltzTraP2, band interpolation and Boltzmann transport, 5 runs (16 atoms, 7 bands): from 6 s (32 irreducible k-points) to 13 s (1,156 irreducible k-points) on 4 vCPUs (AMD EPYC), summing to 41 s.", "BoltzTraP2, band interpolation and Boltzmann transport, 2 runs (16 atoms, 7 bands): 48 s (3,281 irreducible k-points) and 6.1 min (9,224 irreducible k-points) on 32 vCPUs (AMD EPYC).", "Together these used 8.9 vCPU-hours."]}}